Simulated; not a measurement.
{"material": "amorphous Ge₂₅Si₉Se₅₀Te₁₆", "family": "selector and phase-change alloys", "design": {"base": "Se", "second": "Ge", "second_percent": 25, "third": "Si", "third_percent": 9, "fourth": "Te", "fourth_percent": 16}, "nominal_atomic_percent": {"Ge": 25.0, "Se": 50.0, "Si": 9.0, "Te": 16.0}, "method": "A learned potential (a NEP) cooled 6 melts of about 100 atoms (starting temperature 1200 K) at 0.7 K/ps, under 0.3 GPa, and another, PET-MAD, annealed them. r²SCAN+rVV10 then relaxed each glass's atoms and volume at 0 K. The melts were cooled under a load, which was chosen to bring six trial glasses near their measured densities. So fast a quench leaves more disorder than a real glass has, and the composition may really crystallise or unmix. VASP then calculated the cells in r²SCAN+rVV10 at one k-point, without spin. A cell counts as relaxed if no force is over 0.15 eV/Å. A learned potential proposes how the ions follow a strain or a field, and directions in which it slides are pinned. That can leave one cell's modulus a fifth too high. The moduli are Voigt's averages, an upper bound. Neighbours are counted within 0.4 Å of the sum of their covalent radii but not across four-membered rings, and their means are over the atoms. The mean bond length averages each kind of bond's median. The formation energy is from the elements' crystals and molecules, whose runs had their own cutoff and k-meshes, with no correction. The electrons' responses are plain r²SCAN's. The spectrum is of independent electrons on a finer mesh, with the empty bands raised by HSE06's shift. Tauc's line is fitted where α is 100,000 to 400,000 per cm. The index is at 1550 nm, from that spectrum alone. The index leaves out the defects' absorption, below the Tauc gap or under 0.25 eV in r²SCAN. A nearly gapless cell's index can be a fifth from the others'.", "check_against_measurements": {"summary": "Against measurements on chalcogenide films and glasses, this method's mean error, and its root-mean-square error in a change, were: density 3% low and 4% (32 cases, and 1 with no value); Young's modulus 14% low and 20% (32 cases); index 7% high and 11% (18 cases); dielectric constant κ 4% high and 24% (8 cases, and 2 with no value); Tauc gap 22% low and 29% (27 cases). Over amorphous materials of all sorts, they were 1% high and 2% for 50 bond lengths, and 1% high and 13% for 53 coordination numbers. Between like materials the Tauc gap did no better than predicting no change. There were too few cases to judge dielectric constant κ. No formation energy or thermal conductivity was compared.", "properties": {"density": {"bar": "met", "least_change_taken_as_resolved": "10%"}, "Young's modulus": {"bar": "missed, with an error in a change of 20%, against a bar of 13% and 44% for predicting no change", "least_change_taken_as_resolved": "22%"}, "refractive index": {"bar": "missed, with an error in a change of 11%, against a bar of 3.5% and 22% for predicting no change", "least_change_taken_as_resolved": "13%"}, "mean bond length": {"bar": "missed, with an error in a change of 2.7% among films, against a bar of 2% and 22% for predicting no change", "least_change_taken_as_resolved": "4%"}, "mean coordination number": {"bar": "missed, with an error in a change of 13% (15% among films), against a bar of 10% and 69% for predicting no change", "least_change_taken_as_resolved": "17%"}}, "failed": {"Tauc gap, between like materials": "an error in a change of 29%, against a bar of 9% and 24% for predicting no change"}}, "remarks": ["Tauc's line is fitted to the cells' mean r²SCAN spectrum of independent electrons, raised by that much, where α is 100,000 to 400,000 cm⁻¹."], "density_g_per_cm3": {"mean": 4.314, "standard_error": 0.059, "cells": 6}, "youngs_modulus_gpa": {"mean": 18.963, "standard_error": 1.674, "cells": 6}, "refractive_index": {"mean": 2.722, "standard_error": 0.062, "cells": 4}, "static_dielectric_constant": {"mean": 10.676, "standard_error": 0.528, "cells": 4}, "tauc_gap_ev": {"mean": 1.173, "standard_error": 0.057, "cells": 4}, "mean_coordination": {"mean": 2.66, "standard_error": 0.014, "cells": 6}, "mean_bond_length_angstrom": {"mean": 2.424, "standard_error": 0.002, "cells": 6}, "formation_energy_ev_per_atom": {"mean": -0.185, "standard_error": 0.004, "cells": 6}, "reuss_lower_bound_on_youngs_modulus_gpa": 15.388, "neighbours": {"Ge": {"Ge": {"number": 0.213, "median_distance_angstrom": 2.515}, "Se": {"number": 2.593, "median_distance_angstrom": 2.393}, "Te": {"number": 0.913, "median_distance_angstrom": 2.62}}, "Se": {"Ge": {"number": 1.297, "median_distance_angstrom": 2.393}, "Si": {"number": 0.683, "median_distance_angstrom": 2.29}, "Te": {"number": 0.06, "median_distance_angstrom": 2.582}}, "Si": {"Se": {"number": 3.796, "median_distance_angstrom": 2.29}, "Te": {"number": 0.185, "median_distance_angstrom": 2.522}}, "Te": {"Ge": {"number": 1.427, "median_distance_angstrom": 2.62}, "Se": {"number": 0.188, "median_distance_angstrom": 2.582}, "Si": {"number": 0.104, "median_distance_angstrom": 2.522}, "Te": {"number": 0.458, "median_distance_angstrom": 2.762}}}, "spectrum": {"note": "Near and below the gap it includes the defect states that so fast a quench leaves.", "photon_energy_ev": [0.2, 0.7, 1.2, 1.7, 2.2, 2.7, 3.2, 3.7, 4.2], "epsilon_2": [0.0, 0.0, 0.373, 1.257, 3.13, 4.892, 5.66, 6.17, 6.886]}, "notes_on_the_results": {"remarks": ["HSE06's highest filled and lowest empty levels at Γ, which may be a defect's, lie 1.58, 1.17, 1.11, 1.46 eV apart in the cells. It puts the six levels on each side of the gap 0.48 eV further apart, on average, than r²SCAN does.", "The cells' own indices are 2.747, 2.882, 2.615, 2.636, and those cells' mean density is 4.283 g/cm³."]}, "run_times": ["melt and quench on a learned NEP in LAMMPS, and an anneal on PET-MAD-S 1.6, 6 runs (100 atoms): 767 to 1,126 s each on 4 vCPUs (AMD EPYC, Intel Xeon).", "r²SCAN+rVV10 relaxation in VASP, 6 runs (100 atoms): 243 to 1,997 s each on 16 vCPUs (AMD EPYC, Intel Xeon).", "r²SCAN response to a field in VASP, 4 runs (100 atoms): 1,184 to 3,206 s each on 16 vCPUs (AMD EPYC, Intel Xeon).", "r²SCAN+rVV10 force constants in VASP, 4 runs (100 atoms): 632 to 848 s each on 16 vCPUs (AMD EPYC, Intel Xeon).", "r²SCAN+rVV10 elastic constants in VASP, 6 runs (100 atoms): 619 to 1,487 s each on 16 vCPUs (AMD EPYC, Intel Xeon).", "HSE06 levels in VASP, 4 runs (100 atoms): 158 to 228 s each on 16 vCPUs (AMD EPYC).", "r²SCAN optical spectrum in VASP, 4 runs (100 atoms): 408 to 918 s each on 16 vCPUs (AMD EPYC, Intel Xeon)."]}